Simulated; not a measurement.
{"formula": "CsYCdSe3", "space_group": "Cmcm", "property": "relaxed structure and ground state", "method": {"name": "HSEsol", "program": "dft", "in_general": "The crystal is relaxed with density functional theory in a plane-wave PAW code, using HSEsol, a hybrid of PBEsol with a quarter of exact exchange at short range, with spin. DFT starts from a learned potential's guess (PET-MAD or PET-OMat) where that lies near the starting structure, and from the starting structure too where the guess goes far. A few collinear magnetic orders are tried wherever a moment survives, and the relaxation keeps the starting symmetry unless such an order lowers it. All this is at 0 K, for perfectly ordered crystals, without zero-point energy, spin–orbit coupling, a Hubbard U or long-range dispersion forces. Here r²SCAN relaxes each crystal first and searches its magnetic orders. HSEsol then relaxes it again on a coarser k-mesh, and its energy is corrected to the usual mesh by the change that r²SCAN shows between the two. In HSE06, where we tested it, that leaves an error of about 2 meV per atom in an insulator, and up to 20 in a metal. Where both functionals give a crystal no moments and a gap of over 0.15 eV, and r²SCAN shows that the coarser mesh displaces its structure, that is corrected in the same way.", "caveats": ["HSEsol keeps HSE06's screening length, which HSE06's authors chose partly by its agreement with 13 solids' measured band gaps, and this crystal may have been among them."]}, "structure": {"cell": {"a": 4.227, "b": 15.889, "c": 11.013}, "sites": [["Cs", "4c", 0, 0.2564, 0.25], ["Y", "4a", 0, 0, 0], ["Cd", "4c", 0, 0.5399, 0.25], ["Se", "4c", 0, 0.9395, 0.25], ["Se", "8f", 0, 0.3813, 0.5457]], "relaxed_in": "HSEsol", "starting_structure": "a measured one from the Crystallography Open Database", "before_relaxation": {"space_group": "Cmcm", "cell": {"a": 4.239, "b": 15.819, "c": 11.064}, "sites": [["Cs", "4c", 0, 0.2576, 0.25], ["Y", "4a", 0, 0, 0], ["Cd", "4c", 0, 0.5423, 0.25], ["Se", "4c", 0, 0.9408, 0.25], ["Se", "8f", 0, 0.3796, 0.5451]]}}, "values": {"volume_Å3_per_atom": 30.82, "density_g_per_cm3": 5.13, "formation_energy_eV_per_atom": -1.566, "band_gap_eV": 3.07, "least_direct_gap_eV": 3.07, "magnetic_order": "none"}, "measured": ["Measured at 153 K: a = 4.239 Å, b = 15.819 Å and c = 11.064 Å (Mitchell et al., Inorganic Chemistry, 2003; COD 4313788). The relaxed volume is 0.3% smaller. In the measured cell, the relaxed fractional coordinates put every atom within 0.04 Å of its measured place."], "notes_on_the_results": {"notes": ["Relaxed CsYCdSe₃: space group Cmcm, 12 atoms in the primitive cell, 30.82 Å³ per atom, 5.13 g/cm³", "Neighbours: Cs has 8 Se (2 at 3.60, 4 at 3.78 and 2 at 3.81 Å). Y has 6 Se (4 at 2.88 and 2 at 2.92 Å) [YSe₆ octahedron, angles 85 to 95°]. Cd has 4 Se (2 at 2.57 and 2 at 2.65 Å) [CdSe₄ tetrahedron, angles 106 to 122°]. Se1 has 2 Cd at 2.65 Å (106° apart), 2 Y at 2.92 Å and 2 Cs at 3.60 Å. Se2 has 1 Cd at 2.57 Å, 2 Y at 2.88 Å and 3 Cs (2 at 3.78 and 1 at 3.81 Å). The shortest Y–Cd distance is 3.53 Å.", "Formation energy: −1.566 eV per atom, from bcc Cs (space group Im-3m), hcp Y (space group P6_3/mmc, ferromagnetic in the lowest state that our search found in HSEsol, unlike the real metal), hcp Cd (space group P6_3/mmc) and trigonal Se (space group P3_121).", "Magnetism: no moments.", "r²SCAN had relaxed the crystal to 32.10 Å³ per atom.", "Band gap (HSEsol): 3.07 eV, direct, at Γ. On this structure r²SCAN's gap is 2.71 eV, from Γ to the zone-boundary point k = (0, 1, 0), and its least direct gap is 2.77 eV. Here k is in the reciprocal axes of the conventional cell."]}, "run_times": {"this_calculation": ["r²SCAN single point, 4 runs (12 atoms): from 6 s (20 k-points) to 17 s (120 k-points) on 4 vCPUs (AMD EPYC), summing to 50 s.", "r²SCAN relaxation (12 atoms, 24 k-points, 4 steps): 13 s on 4 vCPUs (AMD EPYC).", "HSEsol relaxation (12 atoms, 20 k-points, 6 steps): 11 min on 16 vCPUs (AMD EPYC).", "r²SCAN single point with band energies (12 atoms, 24 k-points, bands at 49 k-points): 9 s on 16 vCPUs (AMD EPYC).", "r²SCAN single point with band energies (12 atoms, 24 k-points, bands at 8 k-points): 7 s on 4 vCPUs (AMD EPYC).", "HSEsol single point with band energies (12 atoms, 24 k-points, bands at 1 k-point): 45 s on 16 vCPUs (AMD EPYC).", "Together these used 3.3 vCPU-hours."]}}